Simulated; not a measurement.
{"formula": "K3ScSi2O7", "space_group": "P6_3/mmc", "property": "lattice thermal conductivity", "of": {"temperature_K": 300}, "method": {"name": "the phonons' Boltzmann equation with three-phonon, four-phonon and isotope scattering, and wave-like tunnelling between branches, on forces from r²SCAN", "program": "The DFT code, and phono3py 4.13, with our own scripts for the force constants, the four-phonon rates and the isotopes' scattering", "known_error": "In our test of r²SCAN near 300 K on 7 crystals with such strongly damped phonons, it was typically a factor of 1.4 from the measured value, and mostly too low. Our first tests had four-phonon rates from the quartic constants alone. With this record's method, on r²SCAN's or r²SCAN+rVV10's forces from the DFT code, 68 crystals' conductivities near 300 K lay a median of 12% above their measured values, and missed them by a factor of 1.3 on average. Most of those have no molecular ion."}, "notes": ["The conductivity is a mean over directions, for the perfect lattice as it is at 0 K, whether or not that survives to this temperature.", "The force constants were fitted to the forces in 46 randomly displaced supercells, with Born charges found by perturbation theory with r²SCAN.", "The strongest bonds set the cubic forces' share, which says little of a loosely held atom.", "The carriers' medians are weighted by the heat that each mode carries, and that of the free path needn't be the product of the other two. These medians follow whichever modes still carry the heat, so more scattering can raise them.", "Branches are counted from the lowest at each wavevector.", "The phonons' mesh has 243 wavevectors, and a listed mode's share of the heat is that of all its equivalent wavevectors together. The modes nearest Γ also stand for the longer waves that the mesh misses, so their shares, and those of the lowest frequencies, depend on the mesh. The four-phonon rates are sampled at random, so the lifetime and share of a mode that is scattered mostly that way can be far off.", "Tunnelling between branches is in the conductivity, and is left out of the shares of the heat and of the medians.", "An element's sites are numbered in the order in which the structure lists them.", "Wavevectors q are in the reciprocal axes of the conventional cell.", "The remaining notes are on the crystal's structure and ground state.", "The gap in r²SCAN is typically 20 to 30% too narrow, by our tests."], "caution": "Some of these results are doubtful; see the notes after them.", "structure": {"cell": {"a": 5.617, "c": 13.713}, "sites": [["K", "2b", 0, 0, 0.25], ["K", "4f", "1/3", "2/3", 0.5914], ["Sc", "2a", 0, 0, 0], ["Si", "4f", "1/3", "2/3", 0.1292], ["O", "2c", "1/3", "2/3", 0.25], ["O", "12k", 0.175, 0.35, 0.0922]], "relaxed_in": "r²SCAN", "starting_structure": "a measured one from the Crystallography Open Database"}, "values": {"conductivity_W_per_m_K": 2.3, "conductivity_by_axis_W_per_m_K": {"a": 2.4, "b": 2.4, "c": 2.1}, "isotopically_pure_conductivity_W_per_m_K": 2.3, "conductivity_in_100_nm_grains_W_per_m_K": 2.1, "conductivity_by_axis_within_one_100_nm_grain_W_per_m_K": {"a": 2.2, "b": 2.2, "c": 2.0}, "frequency_below_which_heat_is_carried_in_100_nm_grains_cm-1": {"50%": 146, "90%": 379}, "percent_of_heat_by_the_lowest_three_branches_in_100_nm_grains": 16, "lattice_thermal_diffusivity_mm2_per_s": 1.1, "isochoric_heat_capacity_MJ_per_m3_K": 2.12, "heat_carriers": {"median_free_path_nm": 2.6, "median_speed_km_per_s": 2.9, "median_lifetime_ps": 1.0, "percent_of_heat_capacity_that_carries_half_the_heat": 5.6}, "frequency_below_which_heat_is_carried_cm-1": {"50%": 130, "90%": 371}, "percent_of_heat_by_frequency_cm-1": {"0 to 50": 13, "50 to 100": 26, "100 to 150": 16, "150 to 200": 9, "200 to 250": 13, "250 to 300": 7, "300 to 350": 4, "350 to 400": 4, "400 to 450": 2, "450 to 500": 2, "over 500": 4}, "percent_of_heat_by_branch": {"1": 3, "2": 11, "3": 6, "4": 3, "5": 12, "6": 2, "7 to 78": 64}, "modes_that_carry_the_most_heat": [{"branch": 5, "at": "q = (1/9, 0, 0)", "equivalent_wavevectors": 6, "frequency_cm-1": 62, "speed_km_per_s": 7.7, "lifetime_ps": 5.8, "percent_of_heat": 9.1}, {"branch": 2, "at": "q = (1/9, 0, 0)", "equivalent_wavevectors": 6, "frequency_cm-1": 30, "speed_km_per_s": 4.0, "lifetime_ps": 14, "percent_of_heat": 5.6}, {"branch": 3, "at": "q = (1/9, 0, 0)", "equivalent_wavevectors": 6, "frequency_cm-1": 36, "speed_km_per_s": 4.3, "lifetime_ps": 4.3, "percent_of_heat": 2.2}, {"branch": 1, "at": "q = (0, 0, 1/3)", "equivalent_wavevectors": 2, "frequency_cm-1": 32, "speed_km_per_s": 3.7, "lifetime_ps": 12, "percent_of_heat": 1.9}, {"branch": 2, "at": "q = (0, 0, 1/3)", "equivalent_wavevectors": 2, "frequency_cm-1": 32, "speed_km_per_s": 3.7, "lifetime_ps": 12, "percent_of_heat": 1.9}, {"branch": 2, "at": "q = (1/9, 1/9, 0)", "equivalent_wavevectors": 6, "frequency_cm-1": 52, "speed_km_per_s": 3.8, "lifetime_ps": 5.1, "percent_of_heat": 1.5}, {"branch": 3, "at": "q = (1/9, 0, 1/3)", "equivalent_wavevectors": 12, "frequency_cm-1": 54, "speed_km_per_s": 4.4, "lifetime_ps": 1.2, "percent_of_heat": 1.2}, {"branch": 9, "at": "q = (1/9, 1/9, 1/3)", "equivalent_wavevectors": 12, "frequency_cm-1": 111, "speed_km_per_s": 5.2, "lifetime_ps": 1.1, "percent_of_heat": 1.2}], "heat_capacity_weighted_anharmonic_linewidth_percent_of_frequency": 4.2, "that_linewidth_without_four_phonon_scattering_percent": 2.6, "cubic_forces_at_classical_thermal_displacements_percent_of_harmonic": 16, "four_phonon_percent_of_heat_carrying_phonons_scattering": 25, "tunnelling_percent_of_conductivity": 23}, "ground_state": {"method": "r²SCAN", "program": "dft", "energy_above_hull_meV_per_atom": 0, "magnetic_order": "none"}, "notes_on_the_results": {"notes": ["The isotopes' scattering is by Tamura's formula, with each atom's density of modes from our own sum over 12,820 wavevectors, in place of phono3py's widths.", "The four-phonon rates are our own sum of the golden rule. Beside the quartic constants, their amplitude has the cubic ones in second order, which cancel much of the quartic term where stiff bonds swing. Here four-phonon scattering still gives much of the mean linewidth. Small errors in the fitted constants can spoil that cancellation, so the linewidth may be too high, and the conductivity too low.", "Resonances, which the three-phonon rates already count, are subtracted from the four-phonon ones, and a rate that then falls below zero is set to zero.", "The conductivity along c may not be converged, since the mesh of phonons has no more wavevectors along c than the coarser one that checks it.", "The conductivity would be 46% higher without four-phonon scattering, and 1% lower in the relaxation-time approximation.", "Our own correction for the longest sound waves, which phono3py's mesh samples poorly, gives 7% of the conductivity.", "The grains' walls are taken to scatter every phonon. The conductivity in grains includes 0.53 W/(m K) of tunnelling, which was calculated again with the walls' scattering added to the modes' widths. The values by axis within one grain include tunnelling.", "Tunnelling isn't calculated again for the mean values without four-phonon scattering and with one isotope of each element, but is held at 0.52 W/(m K).", "By the fitted force constants, the lowest optical mode at Γ is 22 cm⁻¹, with 57% of its kinetic energy on O (43% on O2 and 14% on O1) and 41% on K (34% on K1); and the lowest mode of the waves that double the cell, at A, is 46 cm⁻¹, moving the atoms mostly perpendicular to c, with 42% of its kinetic energy on K (26% on K2 and 16% on K1), 30% on O (29% on O2), 14% on Si and 14% on Sc. Under 40 cm⁻¹ the fit can be off by tens of cm⁻¹, and can hide a weak instability. A mode can be low because its atoms are heavy, so these shares needn't show which atom is held most loosely.", "At 300 K its phonons are strongly damped. Heat then also shifts their frequencies, which is left out, and can change the value by a third or more.", "In its harmonic spectrum, by frozen waves, a mode at Γ or on the zone's boundary is too soft, beside the calculation's noise, to be sure of its frequency or that it's real."]}, "run_times": {"this_property": ["Drawing of randomly displaced supercells: 2 s on 4 vCPUs (AMD EPYC).", "r²SCAN single point, 50 runs: from 7 s (78 atoms, 3 k-points) to 29 s (130 atoms, 6 k-points) on 16 vCPUs (AMD EPYC), summing to 12 min.", "r²SCAN DFPT permittivity and Born charges with their ground state (26 atoms, 32 k-points, further k-points of its own for the field's response): 21 s on 16 vCPUs (AMD EPYC).", "phono3py and our own script, phonon Boltzmann transport with three-phonon scattering and randomly sampled four-phonon processes, after a fit of force constants to given forces (26 atoms, 243 three-phonon q-points): 12 min on 16 vCPUs (AMD EPYC).", "Together these used 6.7 vCPU-hours."]}}